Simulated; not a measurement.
{"formula": "TiNi6Al3", "space_group": "P2_1/m", "property": "relaxed structure and formation energy", "method": {"name": "r²SCAN", "program": "dft", "known_error": "On alloys and other crystals with few anions or none in our tests, it missed measured formation enthalpies by 0.05 eV per atom and volumes by 1.5% on average. Its competing phases and elements may have used any of our builds. Put on one zero, their energies agreed within 0.13 meV per atom in nine of ten, but about one magnetic run in fifty ended in another state."}, "notes": ["A learned potential took the relaxation's first steps, and DFT finished it. No distortion of lower symmetry was looked for, except any that an order of spins or orbitals brings, so the crystal may be unstable against one.", "The hull is built from a list of measured and predicted phases of these elements, in the same method. Most of those were relaxed by a learned potential and then loosely by DFT, which in a few left the potential's cell as it was.", "In our tests the cohesive energies of 22 transition metals missed by 0.4 eV per atom on average, and a compound carries its elements' errors in proportion.", "The states at the Fermi level are averaged over about 0.1 eV.", "A label such as Ni1 counts that element's sites, in the structure's order.", "The formation energy is relative to ω-Ti (lower in r²SCAN than its usual form), ferromagnetic fcc Ni and fcc Al.", "Our list of phases has no other structure of this formula, so none was compared."], "values": {"formation_energy_eV_per_atom": -0.531, "energy_above_hull_meV_per_atom": 61, "cohesive_energy_eV_per_atom": 4.87, "band_gap_eV": 0.0, "states_at_fermi_level_per_eV_per_atom": 0.58, "unenhanced_sommerfeld_coefficient_mJ_per_K2_per_mol_of_atoms": 1.38, "density_g_per_cm3": 6.83, "volume_Å3_per_atom": 11.7, "magnetic_order": "none", "dimensions_of_bonding": 3, "is_polar": false, "nearest_neighbours_Å": {"Ni–Al": 2.4, "Ti–Ni": 2.47, "Ni–Ni": 2.48}, "neighbours": {"Ti": "10 Ni at 2.47 to 2.74 Å and 2 Ti at 2.95 Å", "Ni1 and Ni4": "4 Al at 2.45 to 2.57 Å, 5 Ni at 2.48 to 2.75 Å and 3 Ti at 2.55 to 2.74 Å", "Ni2": "5 Al at 2.40 to 2.45 Å, 1 Ti at 2.47 Å and 6 Ni (2 at 2.55, 2 at 2.69 and 2 at 2.75 Å)", "Ni3": "7 Al at 2.45 to 2.56 Å and 5 Ni (1 at 2.54, 2 at 2.68 and 2 at 2.69 Å) [cuboctahedron]", "Ni5": "8 Ni at 2.48 to 2.61 Å, 2 Ti at 2.52 Å and 2 Al at 2.62 Å [cuboctahedron]", "Ni6": "4 Al (2 at 2.41 and 2 at 2.48 Å), 1 Ti at 2.47 Å and 7 Ni at 2.51 to 2.68 Å [cuboctahedron]", "Al1": "10 Ni at 2.41 to 2.62 Å and 2 Al at 2.76 Å [cuboctahedron]", "Al2 and Al3": "8 Ni at 2.40 to 2.51 Å and 4 Al at 2.73 to 2.76 Å [distorted cuboctahedron]"}, "shortest_distances_of_other_pairs_Å": {"Ti–Al": 3.24}, "lowest_mixture_of_other_formulas": [{"formula": "NiAl", "space_group": "Pm-3m", "share_of_atoms": 0.6, "formation_energy_eV_per_atom": -0.676, "structure_is_from": "the Materials Project"}, {"formula": "TiNi3", "space_group": "P6_3/mmc", "share_of_atoms": 0.4, "formation_energy_eV_per_atom": -0.465, "structure_is_from": "the Materials Project"}], "energy_above_that_mixture_meV_per_atom": 61}, "structure": {"cell": {"a": 7.477, "b": 3.816, "c": 8.269, "beta": 97.29}, "sites": [["Ti", "2e", 0.0596, 0.25, 0.3815], ["Ni", "2e", 0.1557, 0.25, 0.7122], ["Ni", "2e", 0.3694, 0.25, 0.3084], ["Ni", "2e", 0.5437, 0.25, 0.8978], ["Ni", "2e", 0.7442, 0.25, 0.487], ["Ni", "2e", 0.8447, 0.25, 0.7867], ["Ni", "2e", 0.9421, 0.25, 0.0883], ["Al", "2e", 0.2477, 0.25, 0.0224], ["Al", "2e", 0.4493, 0.25, 0.6033], ["Al", "2e", 0.6537, 0.25, 0.1907]], "relaxed_in": "r²SCAN", "before_relaxation": {"source": "a calculated one from the Alexandria database", "space_group": "P2_1/m", "cell": {"a": 7.476, "b": 3.882, "c": 8.403, "beta": 98.52}, "sites": [["Ti", "2e", 0.0587, 0.25, 0.3824], ["Ni", "2e", 0.1573, 0.25, 0.7116], ["Ni", "2e", 0.3691, 0.25, 0.3076], ["Ni", "2e", 0.5453, 0.25, 0.8983], ["Ni", "2e", 0.7446, 0.25, 0.4862], ["Ni", "2e", 0.8462, 0.25, 0.786], ["Ni", "2e", 0.9403, 0.25, 0.0883], ["Al", "2e", 0.2469, 0.25, 0.0209], ["Al", "2e", 0.4506, 0.25, 0.6032], ["Al", "2e", 0.6525, 0.25, 0.191]]}}, "notes_on_the_results": {"notes": ["No lower state came from starting with parallel or opposed spins."]}, "run_times": {"relaxation_and_ground_state": ["The learned potential PET-OMat, first guess at the structure, which DFT may not use (20 atoms): 10 s on 4 vCPUs (Intel Xeon).", "r²SCAN single point (20 atoms, 36 k-points, spin-polarised): 50 s on 4 vCPUs (Intel Xeon).", "r²SCAN single point, 12 runs (20 atoms): from 9 s (150 k-points, light settings) to 53 s (150 k-points, spin-polarised, light settings) on 16 vCPUs, summing to 6.5 min.", "r²SCAN relaxation, 2 runs (20 atoms): 56 s (168 k-points, 6 steps) and 57 s (378 k-points, 5 steps) on 16 vCPUs (Intel Xeon).", "r²SCAN single point with band energies (20 atoms, 200 k-points, bands at 265 k-points): 36 s on 16 vCPUs (Intel Xeon).", "Together these used 2.5 vCPU-hours."]}}